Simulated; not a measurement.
{"formula": "Mn3Co4Ga", "space_group": "I4/mmm", "property": "orbital make-up of the electronic states", "method": {"name": "r²SCAN, with Löwdin's projections of the states", "program": "our DFT code", "known_error": "In our tests on 61 crystals, our DFT code and VASP agreed within 0.05 eV on a centre and 1 point on a share nine times in ten, but another choice of orbitals often changes a share by 10 to 60% of itself, and typically moves a centre by 0.1 eV, or by 0.3 for an early metal's d and 0.7 for a metal's p."}, "notes": ["Our DFT code projects the states on free atoms' orbitals, made orthogonal by Löwdin's method, and our own script averages over energy, so counts and shares are approximate.", "A shell's centre is the mean energy of the middle 80% of its filled states, over all its element's atoms, and its marks are the means around their 10% and 90% points. Its count includes its share of the bonds, so a formally empty shell has one too.", "Energies are from the Fermi level, and states are counted down to −12 eV, or −17 for Ga 4s and Ga 4p. A shell may have gaps between its marks, so its centre is a mean and needn't be a level. Weight in a distant band can pull a mark far out, and the centre too.", "Densities of states are of both spins, and are converged to about 5%, except beside narrow peaks and in dips. Those at the Fermi level are averaged over about 0.1 eV, so beside a steep edge they take in its tail.", "The rest of the states lies in shells that aren't named, such as most elements' outer s, or in no orbital, as between the atoms. Most metals' empty p shells aren't projected on, so their neighbours' counts and shares take in part of that weight.", "The remaining notes are on the crystal's structure and ground state.", "r²SCAN puts the magnetic metals Cr, Fe and Co too low in energy beside many of their compounds, so one that has been made can seem unstable, most of all where that element is among its competing phases.", "r²SCAN can give a metal moments that are too large, or that the real one lacks, and can choose the wrong order.", "r²SCAN's large moments on Mn made several metals' volumes over 5% too large in our tests."], "values": {"filled_shells": {"Mn 3d": {"electrons_per_atom": 5.8, "centre_eV": -2.18, "lower_mark_eV": -4.2, "upper_mark_eV": -0.7}, "Co 3d": {"electrons_per_atom": 7.9, "centre_eV": -1.78, "lower_mark_eV": -3.7, "upper_mark_eV": -0.6}, "Ga 4s": {"electrons_per_atom": 1.3, "centre_eV": -7.41, "lower_mark_eV": -9.2, "upper_mark_eV": -3.0}, "Ga 4p": {"electrons_per_atom": 2.8, "centre_eV": -3.66, "lower_mark_eV": -6.2, "upper_mark_eV": -0.9}}, "states_at_the_fermi_level_per_eV_per_atom": 0.62, "mean_states_per_eV_per_atom_in_ranges_from_the_fermi_level": {"−1.5 to 0 eV": 1.98, "−0.3 to 0 eV": 0.84, "0 to 0.3 eV": 0.62, "0 to 1.5 eV": 0.28}, "shares_at_the_fermi_level_percent": {"Co 3d": 50, "Mn 3d": 38, "Ga 4p": 3, "Ga 4s": 1, "the rest": 8}, "states_at_the_fermi_level_per_eV_per_atom_of_its_element": {"Mn 3d": 0.63, "Co 3d": 0.63, "Ga 4s": 0.029, "Ga 4p": 0.15}}, "structure": {"cell": {"a": 4.003, "c": 11.417}, "sites": [["Mn", "2a", 0, 0, 0], ["Mn", "4e", 0, 0, 0.2513], ["Co", "8g", 0, 0.5, 0.1286], ["Ga", "2b", 0, 0, 0.5]], "relaxed_in": "r²SCAN", "starting_structure": "a calculated one from the Alexandria database"}, "ground_state": {"method": "r²SCAN", "program": "our DFT code", "energy_above_hull_meV_per_atom": 46, "magnetic_order": "ferromagnetic"}, "notes_on_the_results": {"notes": ["Within 1.5 eV of the Fermi level the density of states, per eV and atom and averaged over about 0.1 eV, is highest (3.79) at −1.15 eV. It stays above half of that from −1.43 to −0.73 eV. Within 1.5 eV of the Fermi level it is lowest (0.14) at +0.75 eV."]}, "run_times": {"this_property": ["Our DFT code, r²SCAN single point with density of states (8 atoms, 10×10×10 k-mesh, 17×17×17 k-mesh for the density of states, spin-polarised): 51 s on 16 vCPUs (Intel Xeon)."]}}